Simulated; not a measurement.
{"formula": "KNi2In9", "space_group": "P6/mmm", "property": "Bader charges", "method": {"name": "r²SCAN, with Bader's analysis of the density", "program": "our DFT code", "known_error": "In our tests on over 100 crystals, our DFT code's and VASP's mean charges of an element differed by 0.01 e in the median, and by about 0.3 e at most, in perchlorates, where our DFT code's match a calculation with all the electrons."}, "notes": ["Sites are numbered by element in the order of the structure's list, and are given only where an element's atoms differ by 0.05 e or more.", "A Bader charge is not an oxidation state: in a salt it's usually smaller, and in an alloy it also counts how the atoms share the space.", "Our own script averages the atoms' charges, and gives any maximum of the density on a bond between two like atoms of a non-metal or metalloid to those atoms.", "Electrons between the atoms, as in an electride, count as an atom's unless the density has a maximum there."], "structure": {"cell": {"a": 8.742, "c": 4.339}, "sites": [["K", "1a", 0, 0, 0], ["Ni", "2c", "1/3", "2/3", 0], ["In", "3f", 0.5, 0, 0], ["In", "6m", 0.209, 0.418, 0.5]], "relaxed_in": "r²SCAN", "starting_structure": "a measured one from the Crystallography Open Database"}, "values": {"mean_charges_e": {"K": 0.77, "Ni": -0.57, "In": 0.04}, "charges_of_unlike_sites_e": {"In1": 0.13, "In2": 0.0}, "mean_basin_volumes_Å3": {"K": 23.2, "Ni": 15.7, "In": 25.8}}, "ground_state": {"method": "r²SCAN", "program": "our DFT code", "energy_above_hull_meV_per_atom": 11, "magnetic_order": "none"}, "run_times": {"this_property": ["Our DFT code, r²SCAN single point with Bader charges (12 atoms, 396 k-points): 33 s on 4 vCPUs (AMD EPYC)."]}}